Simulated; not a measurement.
{"formula": "CuPt2S4", "space_group": "P2/m", "property": "point defect", "of": {"defect": "interstitial H"}, "method": {"name": "r²SCAN supercell at one k-point, searched from several starting structures in PBEsol, corrected for its size, and set against HSE06's band edges", "program": "VASP 6.6.1, with our DFT code for the band edges and the permittivity, and pydefect 0.10.1 for the correction", "known_error": "Hydrogen's levels were 0.07 eV from measured ones on average in eight semiconductors; formation energies were 0.5 eV off for Schottky and Frenkel pairs, nearly all in halides, and a like calculation of neutral oxygen vacancies was 0.8 eV off."}, "notes": ["Charges from +1 to −1 were calculated, in a supercell of 56 atoms whose images lie 9.7 Å apart. There, at one mean-value k-point, away from Γ, VASP relaxed twelve defect structures with PBEsol, and then, with r²SCAN, the best at each charge that the defect held. A relaxation stops, often at its first step in the second functional, once it is predicted to gain under 4 meV more in the first or 8 meV in the second, and that gain is counted. One that runs out of steps may have up to 50 meV left. The size correction (after Kumagai and Oba) uses a static permittivity of 14 to 25 by axis.", "This method can miss carriers that trap themselves on low-spin Co in its oxides, so it may miss one on Pt here, and a shallow level may in truth be deep.", "H₂ is taken as no richer than at 1000 K and 1 bar, and all else is at 0 K. Steam and hydrogen's other gaseous compounds are counted only as solids at 0 K, so in a crystal that hydrogen reduces easily the true formation energy is higher.", "Only its likeliest places were calculated, so a lower one may have been missed. Only the nearest neighbours are listed, so longer bonds may be left out.", "The remaining notes are on the crystal's structure and ground state.", "r²SCAN puts Cu's and Ag's filled d levels too high, so such a compound's gap is typically 0.6 to 1.1 eV too narrow, and can close."], "values": {"host_band_gap_eV": 0.9, "stable_charges": [1, 0], "transition_levels": [{"charges": "+1/0", "above_valence_band_eV": 0.89, "below_conduction_band_eV": 0.01, "kind": "shallow donor"}], "formation_energy_with_fermi_level_at_valence_band_top_eV": {"+1": 0.51, "0": 1.4, "-1": 2.46}, "formation_energy_with_fermi_level_in_mid_gap_eV": 0.96, "growth_for_these_energies": {"favours_the_defect": "most", "chemical_potentials_from_elements_at_0_K_eV": {"H": -0.71}, "in_equilibrium_with": ["H₂ gas at 1000 K and 1 bar"]}}, "structure": {"cell": {"a": 6.23, "b": 6.931, "c": 6.417, "beta": 115.22}, "sites": [["Cu", "2m", 0.1612, 0, 0.3577], ["Pt", "1b", 0, 0.5, 0], ["Pt", "1h", 0.5, 0.5, 0.5], ["Pt", "2j", 0.5, 0.2484, 0], ["S", "2m", 0.2468, 0, 0.755], ["S", "2n", 0.2366, 0.5, 0.783], ["S", "4o", 0.2834, 0.2676, 0.2308]], "relaxed_in": "r²SCAN", "starting_structure": "a calculated one from the Materials Project"}, "ground_state": {"method": "r²SCAN", "program": "our DFT code", "energy_above_hull_meV_per_atom": 0, "magnetic_order": "none"}, "notes_on_the_results": {"notes": ["Aligned by the mean electrostatic potential, HSE06's valence-band top lies 0.53 eV below r²SCAN's, and its conduction-band bottom 0.11 eV above r²SCAN's, whose gap is 0.26 eV with the supercell's settings. These values leave out spin–orbit coupling, which widens the ground state's gap by 0.07 eV. Unless it is said below, a deep level stays put while those edges move, so its depth changes by that edge's shift.", "The level (+1/0) is shallow: no deeper state of its electron was found by a search that began in PBEsol, and a hydrogen-like model with a calculated band mass of 0.3 free-electron masses binds it by roughly 0.013 eV. No negative state was found to be stable in the gap (though the crossing (+1/−1) lies only 0.07 eV inside the conduction band).", "At a charge of +1, it has 1 S at 1.34 Å, and one Cu atom has moved 0.8 Å away from it.", "At a charge of −1 it or the atoms near it can rearrange, but the best such structure that was found misses being stable by 0.16 eV where it comes nearest: it has 1 S at 1.38 Å."]}, "run_times": {"this_property": ["Our DFT code, r²SCAN single point (14 atoms, 40 k-points): 9 s on 4 vCPUs (AMD EPYC).", "Our DFT code, HSE06 single point with band energies (14 atoms, 72 k-points, bands at 6 k-points): 4.0 min on 16 vCPUs (AMD EPYC).", "Our DFT code, HSE06 single point (14 atoms, 72 k-points): 3.0 min on 16 vCPUs (AMD EPYC).", "Our DFT code, r²SCAN single point with band energies (14 atoms, 90 k-points, bands at 4 k-points): 18 s on 4 vCPUs (AMD EPYC).", "Our DFT code, r²SCAN DFPT Γ-point phonons, permittivity and Born charges with their ground state (14 atoms, 168 k-points, further k-points of its own for the field's response): 4.8 min on 16 vCPUs (AMD EPYC).", "pydefect, finite-size charge corrections, 12 runs: 2 to 3 s each on 4 vCPUs, summing to 25 s.", "Its runs, timed or not, include those on the perfect crystal, and any on an element, but not those behind its hull of competing phases."]}}